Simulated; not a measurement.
{"material": "amorphous Hf₀.₇Ta₀.₃O₂.₁₅ on Si₃Ge", "family": "amorphous insulators on silicon, germanium and other cubic channels", "design": {"channel": "Si3Ge", "host": "Hf", "guest": "Ta", "share": 0.3, "nitrogen": 0}, "what": "one periodic stack of amorphous Hf₀.₇Ta₀.₃O₂.₁₅ and Si₃Ge(001), with two interfaces", "formula": "Hf24Ta10Ge24O89Si64", "method": "A stack is periodic, with two abrupt interfaces on Si₃Ge(001), and has no native oxide, interlayer, hydrogen or fixed charge. The insulator has just enough extra anions to take the electrons of the faces' cut bonds. The channel is an unstrained, ordered cell of eight atoms, and not a random alloy. The insulator was melted and quenched between the faces by the learned potential PET-MAD, with every mass set to 25 u, under restraints that keep the channel whole, its back bonds free of anions, the anions apart and the film unpolarised. Then r²SCAN relaxed it for up to about eight steps at one k-point, with the channel's inner planes held, and lined up the two sides by the potentials at their atoms. The insulator's edges are medians over 6 cells of the glass alone, which PET-MAD quenched and r²SCAN relaxed. They are from PBE0 with 1/ε∞ of exact exchange, in one snapshot of PET-MAD's zero-point and 300 K vibrations. The channel's edges are HSE06's at r²SCAN's lattice, with the valence edge raised as spin–orbit coupling raises r²SCAN's. The code is our DFT code, but for the channel's lattice and spin–orbit shift and the glass's ε∞, which are VASP's.", "check_against_measurements": {"summary": "This method failed its check, against internal photoemission from one group on 12 channels and photoemission from seven groups on silicon. Between channels, a change in the insulator's conduction edge over the channel's valence edge was 0.68 eV off (root mean square), where 0.5 was allowed and predicting no change gives 0.70. A change of insulator was 0.69 eV off for electrons, against 0.64, and 0.87 for holes, against 0.92. Without silica, both were about twice as far off as predicting no change. Against internal photoemission, the conduction edges of insulators other than silica lay 0.5 eV too low on silicon, on average, and 0.5 eV too high on germanium. Barriers for holes were 0.7 eV too high on average, and Al₂O₃'s and HfO₂'s on silicon 0.9 to 2.3 eV too high. Nine of the alloy channels weren't compared, SiGe among them. The channel's gap, which the barrier for electrons subtracts, is unchecked, as are the density, the permittivity and the bonds.", "properties": {}}, "caveats": ["The potential feels no long-range field, and it sets where the ions near the interface end up, and so the interface's dipole. Melting eight pairs again in r²SCAN moved their mean barriers by up to 0.7 eV, and the standard errors leave that out.", "A stack has a gap if r²SCAN gives it over 0.3 eV at its one k-point. The others are averaged in, and the mean is unsound if they are the majority.", "By our own rule, a cell is partly crystallised if its cations' strongest Bragg peak is over half a perfect crystal's. Glassy ones have 0.15 to 0.4 of it, and some lie between.", "The hybrid's gaps of these glasses can miss those of real films by about 2 eV either way. Silica's is 9.9 eV against a measured 8.9 (Afanas'ev and Stesmans, 2000)."], "against_photoemission": "This very pair wasn't compared. In the check's HfO₂ on Si, the insulator's conduction edge over the channel's valence edge is 0.65 eV below the median of 3 series of measurements (whose values span 0.1 eV), and the barrier for holes is 1.12 eV above the median of 6 series of measurements (whose values span 0.6 eV). In the check's Hf₀.₇Si₀.₃O₂ on Si, the insulator's conduction edge over the channel's valence edge is 0.37 eV below the median of 2 series of measurements (whose values span 0.5 eV), and the barrier for holes is 1.20 eV above the median of 2 series of measurements (whose values span 0.6 eV). In the check's Hf₀.₉Si₀.₁O₂ on Si, the insulator's conduction edge over the channel's valence edge is 0.25 eV below one group's measured value, and the barrier for holes is 0.63 eV above one group's measured value. This design may miss by another amount.", "this_stack": {"electron_barrier_ev": 1.535, "hole_barrier_ev": 3.314, "r2scan_gap_at_one_k_point_ev": 1.234}, "mean_of_all_stacks": {"electron_barrier_ev": 1.363, "hole_barrier_ev": 3.481, "percent_with_a_gap": 90.0}, "partly_crystallised": false, "strongest_bragg_peak_of_the_cations": 0.285, "mean_atom_of_the_channel_faces": {"bonds_to_insulator_anions": 2.062, "bonds_to_insulator_cations": 0.0, "bonds_along_the_face": 0.0, "share_with_under_four_bonds": 0.0}, "largest_force_left_ev_angstrom": 0.158, "quench_ps": 13.8, "structure_from_learned_potential": {"lattice_angstrom": [[10.99, 0.0, 0.0], [0.0, 10.99, 0.0], [0.0, 0.0, 30.815]], "sites_fractional": [["Si", 0.9787, 0.9785, 0.4394], ["Si", 0.2819, 0.2697, 0.4442], ["Si", 0.9704, 0.4773, 0.446], ["Si", 0.2738, 0.7822, 0.4477], ["Si", 0.4778, 0.992, 0.455], ["Si", 0.7857, 0.2527, 0.445], ["Si", 0.487, 0.4774, 0.4525], ["Si", 0.7791, 0.7756, 0.4513], ["Ge", 0.1254, 0.375, 0.4043], ["Si", 0.3843, 0.1246, 0.4026], ["Ge", 0.1256, 0.8666, 0.4002], ["Si", 0.3815, 0.627, 0.4077], ["Ge", 0.6263, 0.3652, 0.407], ["Si", 0.8819, 0.1241, 0.3958], ["Ge", 0.6238, 0.8777, 0.4093], ["Si", 0.8738, 0.629, 0.4033], ["Si", 0.0066, 0.2517, 0.3554], ["Ge", 0.2505, 0.0035, 0.3572], ["Si", 0.9985, 0.7444, 0.3561], ["Ge", 0.2534, 0.5059, 0.3592], ["Si", 0.5031, 0.2498, 0.3575], ["Ge", 0.7443, 0.9977, 0.3571], ["Si", 0.5031, 0.7501, 0.3603], ["Ge", 0.7456, 0.5004, 0.3589], ["Si", 0.1236, 0.1264, 0.3121], ["Si", 0.3764, 0.3736, 0.3121], ["Si", 0.1236, 0.6264, 0.3121], ["Si", 0.3764, 0.8736, 0.3121], ["Si", 0.6236, 0.1264, 0.3121], ["Si", 0.8764, 0.3736, 0.3121], ["Si", 0.6236, 0.6264, 0.3121], ["Si", 0.8764, 0.8736, 0.3121], ["Si", 0.9986, 0.0014, 0.2685], ["Si", 0.2514, 0.2486, 0.2685], ["Si", 0.9986, 0.5014, 0.2685], ["Si", 0.2514, 0.7486, 0.2685], ["Si", 0.4986, 0.0014, 0.2685], ["Si", 0.7514, 0.2486, 0.2685], ["Si", 0.4986, 0.5014, 0.2685], ["Si", 0.7514, 0.7486, 0.2685], ["Ge", 0.1236, 0.3736, 0.2239], ["Si", 0.3764, 0.1264, 0.2239], ["Ge", 0.1236, 0.8736, 0.2239], ["Si", 0.3764, 0.6264, 0.2239], ["Ge", 0.6236, 0.3736, 0.2239], ["Si", 0.8764, 0.1264, 0.2239], ["Ge", 0.6236, 0.8736, 0.2239], ["Si", 0.8764, 0.6264, 0.2239], ["Si", 0.9986, 0.2486, 0.1783], ["Ge", 0.2514, 0.0014, 0.1783], ["Si", 0.9986, 0.7486, 0.1783], ["Ge", 0.2514, 0.5014, 0.1783], ["Si", 0.4986, 0.2486, 0.1783], ["Ge", 0.7514, 0.0014, 0.1783], ["Si", 0.4986, 0.7486, 0.1783], ["Ge", 0.7514, 0.5014, 0.1783], ["Si", 0.1236, 0.1264, 0.1337], ["Si", 0.3764, 0.3736, 0.1337], ["Si", 0.1236, 0.6264, 0.1337], ["Si", 0.3764, 0.8736, 0.1337], ["Si", 0.6236, 0.1264, 0.1337], ["Si", 0.8764, 0.3736, 0.1337], ["Si", 0.6236, 0.6264, 0.1337], ["Si", 0.8764, 0.8736, 0.1337], ["Si", 0.9987, 0.9988, 0.089], ["Si", 0.2546, 0.2467, 0.0905], ["Si", 0.0039, 0.5008, 0.0895], ["Si", 0.2493, 0.7493, 0.0871], ["Si", 0.4972, 0.004, 0.0892], ["Si", 0.7524, 0.2444, 0.089], ["Si", 0.4981, 0.503, 0.0898], ["Si", 0.7566, 0.7437, 0.0903], ["Ge", 0.1265, 0.3666, 0.0461], ["Si", 0.3733, 0.1282, 0.0426], ["Ge", 0.1127, 0.8672, 0.0409], ["Si", 0.3809, 0.628, 0.0433], ["Ge", 0.6219, 0.373, 0.0465], ["Si", 0.8875, 0.1314, 0.0434], ["Ge", 0.6369, 0.8818, 0.0498], ["Si", 0.8824, 0.6227, 0.0436], ["Si", 0.0066, 0.2612, 0.9936], ["Ge", 0.2154, 0.027, 0.9971], ["Si", 0.9674, 0.7639, 0.9933], ["Ge", 0.2722, 0.4767, 0.9975], ["Si", 0.4874, 0.2672, 0.0001], ["Ge", 0.7701, 0.9904, 0.9972], ["Si", 0.5152, 0.7606, 0.0069], ["Ge", 0.7846, 0.4603, 0.0023], ["O", 0.2985, 0.0474, 0.7196], ["Ta", 0.3081, 0.3946, 0.7585], ["O", 0.0568, 0.3582, 0.9571], ["Ta", 0.9554, 0.6264, 0.6168], ["O", 0.6051, 0.6839, 0.9746], ["O", 0.9285, 0.3703, 0.7463], ["O", 0.8104, 0.9852, 0.7373], ["O", 0.733, 0.7087, 0.4946], ["O", 0.9505, 0.1702, 0.5452], ["O", 0.9995, 0.1994, 0.8916], ["Hf", 0.807, 0.0605, 0.5361], ["O", 0.3867, 0.3597, 0.977], ["O", 0.6965, 0.7563, 0.6587], ["O", 0.4787, 0.9905, 0.9015], ["O", 0.7066, 0.0301, 0.9446], ["O", 0.2027, 0.7473, 0.4914], ["O", 0.2396, 0.2176, 0.4929], ["O", 0.5086, 0.0519, 0.5017], ["O", 0.8762, 0.3665, 0.4596], ["O", 0.7589, 0.1559, 0.4836], ["O", 0.2541, 0.7436, 0.9394], ["Hf", 0.1345, 0.6219, 0.5301], ["Ta", 0.3736, 0.4126, 0.9041], ["O", 0.4901, 0.7212, 0.8965], ["Hf", 0.382, 0.6881, 0.8309], ["O", 0.0519, 0.0507, 0.4778], ["O", 0.5179, 0.1355, 0.6363], ["Hf", 0.3871, 0.003, 0.65], ["Ta", 0.5896, 0.1105, 0.9097], ["Hf", 0.0614, 0.3676, 0.8942], ["O", 0.7716, 0.8777, 0.8269], ["O", 0.7477, 0.4327, 0.5569], ["Hf", 0.5324, 0.079, 0.5672], ["O", 0.5989, 0.0002, 0.762], ["Hf", 0.1172, 0.3816, 0.6167], ["O", 0.0467, 0.8898, 0.8902], ["Hf", 0.9248, 0.3936, 0.6844], ["O", 0.8152, 0.5239, 0.6496], ["O", 0.9343, 0.3324, 0.6162], ["O", 0.0077, 0.0513, 0.6485], ["O", 0.3851, 0.551, 0.7684], ["O", 0.5391, 0.4682, 0.9124], ["O", 0.4245, 0.9557, 0.5907], ["Ta", 0.0565, 0.5534, 0.8127], ["O", 0.305, 0.4041, 0.6083], ["O", 0.2576, 0.5008, 0.9393], ["O", 0.8223, 0.6767, 0.5793], ["O", 0.3641, 0.3518, 0.7032], ["Hf", 0.0712, 0.9047, 0.6093], ["O", 0.4412, 0.8597, 0.9784], ["O", 0.2049, 0.0918, 0.8552], ["O", 0.4878, 0.6632, 0.6889], ["O", 0.0899, 0.7327, 0.5831], ["O", 0.5457, 0.5206, 0.4979], ["Hf", 0.7472, 0.7084, 0.8142], ["Hf", 0.6733, 0.5858, 0.5399], ["O", 0.3719, 0.8879, 0.4607], ["Hf", 0.7533, 0.3248, 0.6067], ["O", 0.2542, 0.9929, 0.941], ["O", 0.4133, 0.325, 0.7987], ["O", 0.6671, 0.1227, 0.8562], ["Hf", 0.1196, 0.7277, 0.8973], ["Hf", 0.6247, 0.5819, 0.6543], ["O", 0.1595, 0.2779, 0.5629], ["O", 0.7103, 0.1698, 0.5753], ["O", 0.8708, 0.8702, 0.9802], ["Hf", 0.01, 0.2485, 0.7821], ["O", 0.4952, 0.9212, 0.6942], ["Hf", 0.8711, 0.0908, 0.6892], ["O", 0.5937, 0.3941, 0.6366], ["Hf", 0.3199, 0.3497, 0.5405], ["Hf", 0.7724, 0.8473, 0.6068], ["O", 0.7571, 0.9793, 0.6548], ["Hf", 0.421, 0.9627, 0.7577], ["Ta", 0.5356, 0.6257, 0.7461], ["O", 0.9088, 0.9385, 0.5737], ["O", 0.8628, 0.3183, 0.9937], ["O", 0.0114, 0.3852, 0.8283], ["O", 0.0904, 0.1302, 0.9734], ["O", 0.7392, 0.6581, 0.8767], ["O", 0.561, 0.2166, 0.9588], ["O", 0.0236, 0.5447, 0.4881], ["O", 0.1557, 0.0076, 0.5622], ["O", 0.944, 0.7871, 0.6418], ["O", 0.2092, 0.9407, 0.6505], ["Hf", 0.6725, 0.8883, 0.7075], ["O", 0.6355, 0.5118, 0.7228], ["O", 0.0178, 0.6972, 0.9511], ["Ta", 0.6366, 0.6056, 0.9205], ["O", 0.4536, 0.2533, 0.5668], ["O", 0.408, 0.7913, 0.7754], ["O", 0.3816, 0.3698, 0.4681], ["O", 0.0449, 0.5574, 0.8777], ["O", 0.2762, 0.5193, 0.5307], ["O", 0.8731, 0.8933, 0.4653], ["O", 0.0952, 0.2969, 0.6751], ["Ta", 0.379, 0.8462, 0.9192], ["O", 0.0214, 0.1273, 0.7296], ["O", 0.3017, 0.8289, 0.8632], ["O", 0.1544, 0.4838, 0.7667], ["O", 0.6758, 0.7476, 0.7501], ["O", 0.4076, 0.0699, 0.8096], ["O", 0.1808, 0.6681, 0.8268], ["O", 0.3616, 0.5222, 0.8599], ["O", 0.5685, 0.6437, 0.8122], ["O", 0.2895, 0.1694, 0.6431], ["O", 0.2054, 0.2527, 0.7847], ["Hf", 0.4293, 0.2992, 0.6407], ["O", 0.759, 0.5133, 0.9484], ["Ta", 0.3271, 0.1979, 0.8344], ["Ta", 0.106, 0.1335, 0.5287], ["Hf", 0.101, 0.0549, 0.9044], ["O", 0.0415, 0.516, 0.5771], ["O", 0.0469, 0.526, 0.659], ["O", 0.7998, 0.2534, 0.6761], ["O", 0.6747, 0.9436, 0.562], ["Hf", 0.1563, 0.1133, 0.6842], ["O", 0.2306, 0.3259, 0.877], ["Hf", 0.7419, 0.0375, 0.8033], ["O", 0.9127, 0.6337, 0.7979], ["O", 0.4388, 0.2417, 0.8838], ["O", 0.8824, 0.146, 0.804], ["O", 0.5839, 0.6239, 0.5925]]}, "structure_after_r2scan": {"lattice_angstrom": [[10.99, 0.0, 0.0], [0.0, 10.99, 0.0], [0.0, 0.0, 30.815]], "sites_fractional": [["Si", 0.9761, 0.983, 0.4375], ["Si", 0.2766, 0.2742, 0.4431], ["Si", 0.9669, 0.4806, 0.4447], ["Si", 0.2694, 0.7859, 0.4463], ["Si", 0.4717, 0.9963, 0.453], ["Si", 0.7809, 0.2583, 0.4433], ["Si", 0.4796, 0.4827, 0.4503], ["Si", 0.7776, 0.7789, 0.4486], ["Ge", 0.1217, 0.378, 0.4036], ["Si", 0.3803, 0.1293, 0.402], ["Ge", 0.1232, 0.8708, 0.399], ["Si", 0.3772, 0.6311, 0.4067], ["Ge", 0.6218, 0.3698, 0.4064], ["Si", 0.8784, 0.1286, 0.3951], ["Ge", 0.6209, 0.8821, 0.4089], ["Si", 0.8725, 0.6313, 0.4021], ["Si", 0.006, 0.2521, 0.3548], ["Ge", 0.251, 0.0049, 0.3562], ["Si", 0.9986, 0.7451, 0.3553], ["Ge", 0.2531, 0.5065, 0.3583], ["Si", 0.5026, 0.2506, 0.3567], ["Ge", 0.7446, 0.9989, 0.3564], ["Si", 0.5023, 0.7515, 0.3596], ["Ge", 0.7461, 0.5012, 0.358], ["Si", 0.1236, 0.1264, 0.3121], ["Si", 0.3764, 0.3736, 0.3121], ["Si", 0.1236, 0.6264, 0.3121], ["Si", 0.3764, 0.8736, 0.3121], ["Si", 0.6236, 0.1264, 0.3121], ["Si", 0.8764, 0.3736, 0.3121], ["Si", 0.6236, 0.6264, 0.3121], ["Si", 0.8764, 0.8736, 0.3121], ["Si", 0.9986, 0.0014, 0.2685], ["Si", 0.2514, 0.2486, 0.2685], ["Si", 0.9986, 0.5014, 0.2685], ["Si", 0.2514, 0.7486, 0.2685], ["Si", 0.4986, 0.0014, 0.2685], ["Si", 0.7514, 0.2486, 0.2685], ["Si", 0.4986, 0.5014, 0.2685], ["Si", 0.7514, 0.7486, 0.2685], ["Ge", 0.1236, 0.3736, 0.2239], ["Si", 0.3764, 0.1264, 0.2239], ["Ge", 0.1236, 0.8736, 0.2239], ["Si", 0.3764, 0.6264, 0.2239], ["Ge", 0.6236, 0.3736, 0.2239], ["Si", 0.8764, 0.1264, 0.2239], ["Ge", 0.6236, 0.8736, 0.2239], ["Si", 0.8764, 0.6264, 0.2239], ["Si", 0.9986, 0.2486, 0.1783], ["Ge", 0.2514, 0.0014, 0.1783], ["Si", 0.9986, 0.7486, 0.1783], ["Ge", 0.2514, 0.5014, 0.1783], ["Si", 0.4986, 0.2486, 0.1783], ["Ge", 0.7514, 0.0014, 0.1783], ["Si", 0.4986, 0.7486, 0.1783], ["Ge", 0.7514, 0.5014, 0.1783], ["Si", 0.1236, 0.1264, 0.1337], ["Si", 0.3764, 0.3736, 0.1337], ["Si", 0.1236, 0.6264, 0.1337], ["Si", 0.3764, 0.8736, 0.1337], ["Si", 0.6236, 0.1264, 0.1337], ["Si", 0.8764, 0.3736, 0.1337], ["Si", 0.6236, 0.6264, 0.1337], ["Si", 0.8764, 0.8736, 0.1337], ["Si", 0.9996, 0.9985, 0.0896], ["Si", 0.2541, 0.2471, 0.09], ["Si", 0.0031, 0.5002, 0.0903], ["Si", 0.2504, 0.7478, 0.0885], ["Si", 0.4963, 0.0037, 0.0893], ["Si", 0.7521, 0.2446, 0.0889], ["Si", 0.5004, 0.4993, 0.0905], ["Si", 0.7519, 0.7457, 0.0907], ["Ge", 0.1234, 0.3669, 0.0463], ["Si", 0.3729, 0.126, 0.0415], ["Ge", 0.1172, 0.867, 0.0429], ["Si", 0.3784, 0.6219, 0.0458], ["Ge", 0.6214, 0.3711, 0.0453], ["Si", 0.887, 0.1299, 0.0441], ["Ge", 0.6258, 0.8762, 0.0482], ["Si", 0.8758, 0.6193, 0.046], ["Si", 0.0025, 0.2591, 0.9956], ["Ge", 0.2144, 0.0224, 0.9972], ["Si", 0.9676, 0.7616, 0.0006], ["Ge", 0.2708, 0.4739, 0.0], ["Si", 0.4833, 0.2676, 0.9994], ["Ge", 0.7721, 0.9831, 0.0024], ["Si", 0.505, 0.7488, 0.0065], ["Ge", 0.7809, 0.4634, 0.0013], ["O", 0.2791, 0.0563, 0.7173], ["Ta", 0.2815, 0.3962, 0.7564], ["O", 0.06, 0.3453, 0.9561], ["Ta", 0.9428, 0.6371, 0.6148], ["O", 0.6041, 0.6674, 0.9798], ["O", 0.9034, 0.3755, 0.7443], ["O", 0.7844, 0.9962, 0.7357], ["O", 0.7312, 0.7151, 0.4926], ["O", 0.9369, 0.176, 0.543], ["O", 0.9781, 0.1918, 0.8926], ["Hf", 0.79, 0.0724, 0.5359], ["O", 0.3791, 0.3572, 0.9781], ["O", 0.6811, 0.7623, 0.6581], ["O", 0.4745, 0.0001, 0.9115], ["O", 0.7172, 0.0243, 0.9476], ["O", 0.1949, 0.7552, 0.4899], ["O", 0.2316, 0.2252, 0.492], ["O", 0.4994, 0.0583, 0.5001], ["O", 0.8729, 0.3698, 0.459], ["O", 0.7481, 0.1636, 0.4822], ["O", 0.2436, 0.7405, 0.9177], ["Hf", 0.1258, 0.6317, 0.5285], ["Ta", 0.3524, 0.4255, 0.9018], ["O", 0.5028, 0.7299, 0.9067], ["Hf", 0.3446, 0.6926, 0.8211], ["O", 0.0486, 0.0567, 0.4758], ["O", 0.4978, 0.1441, 0.636], ["Hf", 0.3673, 0.0131, 0.6485], ["Ta", 0.6006, 0.1039, 0.9146], ["Hf", 0.0324, 0.3625, 0.8945], ["O", 0.7535, 0.8735, 0.8244], ["O", 0.7328, 0.4432, 0.5542], ["Hf", 0.5148, 0.0862, 0.5653], ["O", 0.5752, 0.9944, 0.7643], ["Hf", 0.0997, 0.3894, 0.6149], ["O", 0.0231, 0.8904, 0.8915], ["Hf", 0.9048, 0.4026, 0.6825], ["O", 0.7938, 0.5281, 0.6464], ["O", 0.9176, 0.3421, 0.6136], ["O", 0.9863, 0.0587, 0.6471], ["O", 0.3565, 0.5554, 0.7626], ["O", 0.52, 0.4718, 0.9133], ["O", 0.405, 0.9656, 0.5891], ["Ta", 0.0263, 0.5542, 0.8135], ["O", 0.2871, 0.4126, 0.6067], ["O", 0.2519, 0.5086, 0.943], ["O", 0.8101, 0.6853, 0.5777], ["O", 0.3429, 0.354, 0.7015], ["Hf", 0.0526, 0.9143, 0.6076], ["O", 0.4157, 0.8349, 0.978], ["O", 0.1909, 0.0985, 0.8604], ["O", 0.4657, 0.6716, 0.6835], ["O", 0.0741, 0.743, 0.5815], ["O", 0.5361, 0.5295, 0.4957], ["Hf", 0.717, 0.7065, 0.812], ["Hf", 0.6622, 0.597, 0.5367], ["O", 0.3685, 0.8903, 0.4597], ["Hf", 0.736, 0.3387, 0.6046], ["O", 0.2425, 0.9804, 0.9411], ["O", 0.3868, 0.3357, 0.797], ["O", 0.6538, 0.1172, 0.8575], ["Hf", 0.0783, 0.7227, 0.8992], ["Hf", 0.6052, 0.5909, 0.6503], ["O", 0.1424, 0.2894, 0.5603], ["O", 0.6924, 0.182, 0.574], ["O", 0.8745, 0.8672, 0.9842], ["Hf", 0.9836, 0.2538, 0.7804], ["O", 0.4769, 0.9333, 0.6929], ["Hf", 0.8487, 0.099, 0.6871], ["O", 0.5716, 0.4048, 0.633], ["Hf", 0.3051, 0.3589, 0.5389], ["Hf", 0.7534, 0.8535, 0.6054], ["O", 0.7369, 0.9851, 0.6534], ["Hf", 0.397, 0.9674, 0.7561], ["Ta", 0.5072, 0.6326, 0.741], ["O", 0.8895, 0.9475, 0.5734], ["O", 0.8621, 0.3243, 0.9923], ["O", 0.9799, 0.3859, 0.8279], ["O", 0.0868, 0.1228, 0.9748], ["O", 0.7188, 0.6444, 0.8724], ["O", 0.5592, 0.2227, 0.9568], ["O", 0.0186, 0.5486, 0.4872], ["O", 0.1391, 0.0179, 0.5616], ["O", 0.9283, 0.7954, 0.6409], ["O", 0.1889, 0.9504, 0.649], ["Hf", 0.6516, 0.8942, 0.7064], ["O", 0.6096, 0.5186, 0.7189], ["O", 0.0191, 0.6923, 0.9584], ["Ta", 0.6248, 0.6025, 0.9212], ["O", 0.4349, 0.2596, 0.5658], ["O", 0.3732, 0.7913, 0.7645], ["O", 0.3741, 0.3764, 0.4664], ["O", 0.012, 0.5543, 0.8783], ["O", 0.2669, 0.5297, 0.5295], ["O", 0.8732, 0.894, 0.4624], ["O", 0.0751, 0.3066, 0.6741], ["Ta", 0.3778, 0.8462, 0.9154], ["O", 0.9985, 0.1346, 0.7273], ["O", 0.3561, 0.8459, 0.8524], ["O", 0.1291, 0.4891, 0.7689], ["O", 0.6513, 0.7499, 0.7473], ["O", 0.3791, 0.0824, 0.806], ["O", 0.1474, 0.6795, 0.8287], ["O", 0.3454, 0.5391, 0.8587], ["O", 0.534, 0.6537, 0.8078], ["O", 0.2673, 0.1786, 0.6409], ["O", 0.178, 0.2566, 0.7841], ["Hf", 0.4096, 0.3068, 0.6392], ["O", 0.7553, 0.5102, 0.9467], ["Ta", 0.3019, 0.2067, 0.8345], ["Ta", 0.0935, 0.1423, 0.5267], ["Hf", 0.0835, 0.052, 0.908], ["O", 0.0327, 0.5265, 0.5762], ["O", 0.0259, 0.5349, 0.658], ["O", 0.7814, 0.2617, 0.6729], ["O", 0.6569, 0.9534, 0.562], ["Hf", 0.1352, 0.1208, 0.6825], ["O", 0.2016, 0.3474, 0.8737], ["Hf", 0.721, 0.0357, 0.8029], ["O", 0.884, 0.632, 0.7962], ["O", 0.4073, 0.2583, 0.8815], ["O", 0.859, 0.1484, 0.8022], ["O", 0.5728, 0.6423, 0.589]]}, "definitions": "The barrier for holes is the channel's valence edge less the insulator's, and that for electrons is the insulator's conduction edge less the channel's. By our own rule, the glass's valence edge passes over one filled level for every 20 anions, which in oxides usually puts it 0.2 to 0.7 eV under the highest, and with nitrogen can put it further. Its conduction edge passes over up to as many empty levels that are spread over fewer than ten atoms.", "run_times": ["r²SCAN and HSE06 on the channel's crystal in our DFT code (8 atoms): 120 s on 16 vCPUs (Intel Xeon).", "melt, quench and vibrations of the glass with PET-MAD, 6 runs (104 atoms): 1,465 to 3,469 s each on 4 vCPUs (AMD EPYC, Intel Xeon).", "r²SCAN relaxation of the glass in our DFT code, 6 runs (104 atoms): 164 to 480 s each on 16 vCPUs (AMD EPYC).", "levels of the glass in our DFT code, once with HSE06 and twice with dielectric-dependent PBE0, 6 runs (104 atoms): 425 to 805 s each on 16 vCPUs (AMD EPYC, Intel Xeon).", "melt and quench of the insulator on the channel with PET-MAD, 10 runs (211 atoms): 519 to 1,513 s each on 16 vCPUs (AMD EPYC, Intel Xeon).", "r²SCAN relaxation of the stack in our DFT code, 10 runs (211 atoms): 161 to 414 s each on 16 vCPUs (AMD EPYC, Intel Xeon)."]}